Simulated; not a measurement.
{"formula": "V8O15", "space_group": "P-1", "property": "vacancy", "of": {"defect": "O vacancy", "charge": 0}, "method": {"name": "r²SCAN+U (U = 1 eV on V) supercell, relaxed in a fixed cell", "program": "dft", "known_error": ""}, "notes": ["An element's sites are numbered in the order in which the structure lists them.", "The remaining notes are on the crystal's structure and ground state.", "r²SCAN+U can choose the wrong magnetic order, or give one to a crystal that really has none."], "caution": "The crystal's structure or ground state is in some doubt; see the notes after the results.", "values": {"formation_energy_with_its_atom_put_in_its_element_eV": null, "element_as": null, "change_of_net_moment_muB": null}, "structure": {"cell": {"a": 5.454, "b": 6.951, "c": 13.314, "alpha": 101.67, "beta": 97.11, "gamma": 107.45}, "sites": [["V", "2i", 0.1757, 0.1786, 0.4471], ["V", "2i", 0.1894, 0.684, 0.4534], ["V", "2i", 0.2137, 0.5128, 0.1913], ["V", "2i", 0.2179, 0.009, 0.1871], ["V", "2i", 0.2606, 0.327, 0.9409], ["V", "2i", 0.2626, 0.8254, 0.9293], ["V", "2i", 0.3052, 0.6372, 0.6774], ["V", "2i", 0.3082, 0.1538, 0.6872], ["O", "2i", 0.005, 0.8719, 0.4193], ["O", "2i", 0.0486, 0.5078, 0.3188], ["O", "2i", 0.073, 0.2168, 0.156], ["O", "2i", 0.0917, 0.8321, 0.0515], ["O", "2i", 0.1211, 0.5179, 0.8907], ["O", "2i", 0.1429, 0.1414, 0.7886], ["O", "2i", 0.1902, 0.8443, 0.6067], ["O", "2i", 0.2072, 0.4609, 0.5211], ["O", "2i", 0.3277, 0.1942, 0.3435], ["O", "2i", 0.352, 0.8173, 0.2447], ["O", "2i", 0.3819, 0.5094, 0.0775], ["O", "2i", 0.3995, 0.1332, 0.9742], ["O", "2i", 0.4261, 0.8255, 0.8175], ["O", "2i", 0.4576, 0.4486, 0.7182], ["O", "2i", 0.4848, 0.1988, 0.5476]], "relaxed_in": "r²SCAN+U (U = 1 eV on V)", "starting_structure": "a calculated one from the Materials Project"}, "ground_state": {"method": "r²SCAN+U", "program": "dft", "energy_above_hull_meV_per_atom": 3, "magnetic_order": "ferromagnetic"}, "notes_on_the_results": {"notes": ["Its energy isn't settled. The relaxation of one of its forms didn't finish, and that may lie lower than the rest. Its run on the final, finer k-points didn't finish, which leaves only its energy on the relaxation's. It changes the moments of atoms over 5.0 Å away by up to 0.6 μB, so the supercell has left the crystal's magnetic state. In a supercell of 138 atoms that repeats every 10.0 Å, the calculation gave 3.34 eV for the vacancy on O11, against O₂'s fitted energy. The vacancy is set against the supercell relaxed without it, which lies 0.08 eV under the undistorted crystal. The cell's net moment changed by +2.00 μB. A lone vacancy's energy in this crystal may be very different, so nothing here counts as a value. A learned potential (PET-OMat) finds the crystal itself ready to distort, as DFT does, so DFT started from the undistorted crystal. Other minima weren't looked for, and one may be lower.", "The remaining notes are on the crystal's structure and ground state.", "The crystal comes out as a metal with its U, which suits insulators: a U favours moments, and an order of charges or orbitals that would open a gap can be missed."]}, "run_times": {"this_property": ["Choice of a supercell: 2 s on 16 vCPUs (Intel Xeon).", "The learned potential PET-OMat, relaxations of a supercell with a vacancy (137 atoms, 15 defect positions): 1.8 min on 16 vCPUs (Intel Xeon).", "r²SCAN+U relaxation in a fixed cell, 13 runs (137 atoms, 12 k-points, spin-polarised): from 20 min (10 steps) to 2.9 h (20 steps) on 16 vCPUs (AMD EPYC), summing to 11 h.", "r²SCAN+U relaxation in a fixed cell, unfinished, 2 runs (137 atoms, 12 k-points, spin-polarised): 5.1 h each on 16 vCPUs (AMD EPYC).", "r²SCAN+U single point (46 atoms, 360 k-points, spin-polarised): 5.8 min on 32 vCPUs (AMD EPYC).", "r²SCAN+U single point (46 atoms, 36 k-points, spin-polarised): 86 s on 16 vCPUs (AMD EPYC).", "r²SCAN+U single point, out of memory (137 atoms, 120 k-points, spin-polarised): 3.1 min on 32 vCPUs (Intel Xeon).", "r²SCAN+U single point, 2 runs (137 atoms, 120 k-points, spin-polarised): 25 to 52 min each on 32 vCPUs (AMD EPYC).", "r²SCAN+U single point (138 atoms, 12 k-points, spin-polarised): 5.4 min on 16 vCPUs (AMD EPYC).", "r²SCAN+U relaxation in a fixed cell (138 atoms, 12 k-points, spin-polarised, 9 steps): 14 min on 16 vCPUs (AMD EPYC).", "Together these used 384 vCPU-hours.", "Its runs, timed or not, include those on the perfect crystal, but not any shared ones behind its element's energy."]}}